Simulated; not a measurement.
{"formula": "Li3CuF7", "space_group": "Cm", "property": "effective masses", "method": {"name": "r²SCAN without spin–orbit coupling or phonons, as the bare bands' conductivity masses, averaged over each edge's carriers at 300 K", "program": "The DFT code and BoltzTraP2 26.3.1", "known_error": "We have no test on magnets or on bands as narrow as its holes', whose masses depend strongly on the functional, and whose real carriers often hop as small polarons."}, "notes": ["A carrier's mass is the harmonic mean over directions.", "The distance to the next band is the least at one k-point, among the states within 0.1 eV of the edge.", "The moments are held in their order, which a real crystal may have lost at 300 K. Another order, even of nearly the same energy, can halve or double a heavy mass.", "Values are capped at 50 mₑ. A heavier mass is only rough, and the interpolation's noise can make it far too light.", "The remaining notes are on the crystal's structure and ground state.", "r²SCAN can choose the wrong magnetic order, or give one to a crystal that really has none."], "caution": "Some of these results are doubtful; see the notes after them.", "values": {"electron_mass_mₑ": 1.6, "electron_masses_by_direction_mₑ": {"along b": 0.75, "along c": 1.8, "normal to the bc plane": "over 50"}, "electron_density_of_states_mass_mₑ": 3.3, "effective_density_of_conduction_states_at_300_K_per_cm3": 1.5e+20, "distance_to_the_next_conduction_band_of_its_spin_eV": 0.81, "hole_mass_mₑ": 5.0, "hole_masses_by_direction_mₑ": {"along b": 2.5, "along c": 4.9, "normal to the bc plane": "over 50"}, "hole_density_of_states_mass_mₑ": 6.5, "effective_density_of_valence_states_at_300_K_per_cm3": 4.2e+20, "distance_to_the_next_valence_band_of_its_spin_eV": 0.19}, "structure": {"cell": {"a": 7.294, "b": 6.627, "c": 5.248, "beta": 109.46}, "sites": [["Li", "2a", 0, 0, 0], ["Li", "4b", 0.1372, 0.2339, 0.532], ["Cu", "2a", 0.4861, 0, 0.8778], ["F", "2a", 0.0279, 0, 0.3556], ["F", "2a", 0.2256, 0, 0.879], ["F", "2a", 0.7238, 0, 0.7917], ["F", "4b", 0.0601, 0.3084, 0.1287], ["F", "4b", 0.412, 0.1954, 0.6218]], "relaxed_in": "r²SCAN", "starting_structure": "a calculated one from the Alexandria database"}, "ground_state": {"method": "r²SCAN", "program": "dft", "energy_above_hull_meV_per_atom": 73, "magnetic_order": "antiferromagnetic", "kind_of_order_is_decided_in_this_method": false}, "notes_on_the_results": {"notes": ["Electrons: 0.75 mₑ along b, 1.79 along c and 4300 normal to the bc plane, with a harmonic mean of 1.58. Their density-of-states mass, with all bands and valleys, is 3.32 mₑ. At the edge's own wavevector, the next band of its spin lies 0.87 eV higher. Among the states within 0.1 eV of the edge, that vertical distance falls to about 0.81 eV.", "Holes: 2.55 mₑ along b, 4.89 along c and 110 normal to the bc plane, with a harmonic mean of 4.95. Their density-of-states mass, with all bands and valleys, is 6.53 mₑ. At the edge's own wavevector, the next band of its spin lies 0.32 eV lower. Among the states within 0.1 eV of the edge, that vertical distance falls to about 0.19 eV.", "The gap of these bands, 0.27 eV, is well under HSE06's, 0.91, but HSE06 can overstate the gaps of such compounds, so either may be the nearer.", "The real crystal may be a metal, without these band edges.", "The magnetic cell is twice as large as the crystal's primitive cell. That folds the bands, so the next band can be the same one, brought from another wavevector.", "The remaining notes are on the crystal's structure and ground state.", "The magnetic order is undecided, since the lowest states are too close to rank with confidence.", "Without a U, the gap in r²SCAN of a compound with moments on an open d shell can be several times too narrow."]}, "run_times": {"this_property": ["r²SCAN single point with band energies, 6 runs (22 atoms, 160 k-points, spin-polarised): from 25 s (bands at 1 k-point) to 1.9 min (bands at 320 k-points) on 16 vCPUs (Intel Xeon), summing to 7.4 min.", "BoltzTraP2, band interpolation and Boltzmann transport (22 atoms, 10 bands, 581 irreducible k-points): 8 s on 4 vCPUs (Intel Xeon).", "Together these used 2.0 vCPU-hours."]}}